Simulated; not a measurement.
{"formula": "SrAu4Bi", "space_group": "F-43m", "property": "electric field gradients and quadrupole couplings", "method": {"name": "r²SCAN", "program": "dft", "known_error": "These runs use's own PAW data, which differ from the ground state's."}, "notes": ["The gradients are for atoms at rest. Vzz is the tensor's principal value of largest size. A coupling is the size of eQVzz/h, for the isotope's tabulated quadrupole moment Q (Stone, IAEA, INDC(NDS)-0833, 2021).", "Spin–orbit coupling is left out, which can move the gradients at and beside Au and Bi. In our tests it moved some heavy elements' by next to nothing, and Bi's in Bi₂Se₃ by over half."], "values": {"sites": {"Sr": {"Vzz_1e21_V_per_m2": 0.0}, "Au": {"Vzz_1e21_V_per_m2": -23.1, "asymmetry": 0.0, "Vzz_axis": "along ⟨111⟩", "isotope": "197Au", "quadrupole_coupling_size_MHz": 306, "highest_NQR_line_MHz": 153}, "Bi": {"Vzz_1e21_V_per_m2": 0.0}}}, "structure": {"cell": {"a": 8.089}, "sites": [["Sr", "4a", 0, 0, 0], ["Au", "16e", 0.6253, 0.6253, 0.6253], ["Bi", "4c", 0.25, 0.25, 0.25]], "relaxed_in": "r²SCAN", "starting_structure": "a calculated one, made by putting other elements into a structure from the Materials Project or the Crystallography Open Database and relaxing it with the learned potential PET-OMat"}, "ground_state": {"method": "r²SCAN", "program": "dft", "energy_above_hull_meV_per_atom": 28, "magnetic_order": "none"}, "notes_on_the_results": {"notes": ["Among the atoms of Au, Vzz lies along 4 different directions.", "By Löwdin's projections in the DFT code, Au's d orbitals hold 9.73 electrons, and dxy + dx²−y² − (dxz + dyz)/2 − dz² is +0.02, with z along the axis of Vzz. These counts move charge from anions to cations, so they compare only between sites with like neighbours, and to about 0.03 electron. A positive imbalance makes Vzz more positive, but uneven p orbitals, which aren't counted, often outweigh it.", "The gradient at Au is less sure than the known error says. Those of linear gold(I) were 11 to 38% too small, and those of square-planar gold(III) up to 1.9 mm/s off, most of all where the measured one is near zero.", "The remaining notes are on the crystal's structure and ground state.", "Spin–orbit coupling takes the ground state's density of states at the Fermi level from 0.35 to 0.48 per eV per atom."]}, "run_times": {"this_property": ["r²SCAN single point with electric field gradients (6 atoms, 14×14×14 k-mesh): 53 s on 4 vCPUs (Intel Xeon).", "r²SCAN single point with electric field gradients on a coarser k-mesh as a check (6 atoms, 11×11×11 k-mesh): 22 s on 4 vCPUs (Intel Xeon).", "r²SCAN single point (6 atoms, 9×9×9 k-mesh): 12 s on 4 vCPUs (AMD EPYC).", "Together these used 5.8 vCPU-minutes."]}}